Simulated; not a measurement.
{"formula": "Co3CuAl4", "space_group": "P4/mmm", "property": "Bader charges", "method": {"name": "r²SCAN, with Bader's analysis of the density", "program": "our DFT code", "known_error": "In our tests on over 100 crystals, our DFT code's and VASP's mean charges of an element differed by 0.01 e in the median, and by about 0.3 e at most, in perchlorates, where our DFT code's match a calculation with all the electrons."}, "notes": ["Sites are numbered by element in the order of the structure's list, and are given only where an element's atoms differ by 0.05 e or more.", "A Bader charge is not an oxidation state: in a salt it's usually smaller, and in an alloy it also counts how the atoms share the space.", "Our own script averages the atoms' charges, and gives any maximum of the density on a bond between two like atoms of a non-metal or metalloid to those atoms.", "Electrons between the atoms, as in an electride, count as an atom's unless the density has a maximum there.", "The remaining notes are on the crystal's structure and ground state.", "r²SCAN puts the magnetic metals Cr, Fe and Co too low in energy beside many of their compounds, so one that has been made can seem unstable, most of all where that element is among its competing phases.", "r²SCAN can give a metal moments that are too large, or that the real one lacks, and can choose the wrong order."], "caution": "The crystal's structure or ground state is in some doubt; see the notes after the results.", "structure": {"cell": {"a": 2.841, "c": 11.66}, "sites": [["Co", "1a", 0, 0, 0], ["Co", "2g", 0, 0, 0.2448], ["Cu", "1b", 0, 0, 0.5], ["Al", "2h", 0.5, 0.5, 0.1215], ["Al", "2h", 0.5, 0.5, 0.3637]], "relaxed_in": "r²SCAN", "starting_structure": "a calculated one from the Alexandria database"}, "values": {"mean_charges_e": {"Co": -2.12, "Cu": -1.31, "Al": 1.92}, "charges_of_unlike_sites_e": {"Co1": -2.03, "Co2": -2.16, "Al1": 2.0, "Al2": 1.83}, "mean_basin_volumes_Å3": {"Co": 18.3, "Cu": 17.0, "Al": 5.6}}, "ground_state": {"method": "r²SCAN", "program": "our DFT code", "energy_above_hull_meV_per_atom": 5, "magnetic_order": "antiferromagnetic"}, "notes_on_the_results": {"notes": ["The remaining notes are on the crystal's structure and ground state.", "In its magnetic order, a distortion strains the crystal by up to 1.0%, which is averaged out in the structure that is given."]}, "run_times": {"this_property": ["Our DFT code, r²SCAN single point with Bader charges (16 atoms, 576 k-points, spin-polarised): 67 s on 16 vCPUs (AMD EPYC)."]}}